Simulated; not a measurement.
{"formula": "Y4PtAg3", "space_group": "P4/mmm", "property": "relaxed structure and formation energy", "method": {"name": "r²SCAN", "program": "dft", "known_error": "On alloys and other crystals with few anions or none in our tests, it missed measured formation enthalpies by 0.05 eV per atom and volumes by 1.5% on average. Its competing phases and elements may have used any of our builds. Put on one zero, their energies agreed within 0.13 meV per atom in nine of ten, but about one magnetic run in fifty ended in another state."}, "notes": ["A learned potential took the relaxation's first steps, and DFT finished it. No distortion of lower symmetry was looked for, except any that an order of spins or orbitals brings, so the crystal may be unstable against one.", "The values with spin–orbit coupling rest on a further run, with no atom moved. All the others leave it out.", "The hull is built from a list of measured and predicted phases of these elements, in the same method. Most of those were relaxed by a learned potential and then loosely by DFT, which in a few left the potential's cell as it was.", "In our tests the cohesive energies of 22 transition metals missed by 0.4 eV per atom on average, and a compound carries its elements' errors in proportion.", "The states at the Fermi level are averaged over about 0.1 eV.", "A label such as Y1 counts that element's sites, in the structure's order.", "The formation energy is relative to hcp Y (ferromagnetic in r²SCAN, unlike the real metal; the moments lower that metal by about 40 meV per Y atom), fcc Pt and fcc Ag.", "Our list of phases has no other structure of this formula, so none was compared."], "structure": {"cell": {"a": 3.577, "c": 14.441}, "sites": [["Y", "2g", 0, 0, 0.1152], ["Y", "2g", 0, 0, 0.3725], ["Pt", "1c", 0.5, 0.5, 0], ["Ag", "1d", 0.5, 0.5, 0.5], ["Ag", "2h", 0.5, 0.5, 0.2469]], "relaxed_in": "r²SCAN", "before_relaxation": {"source": "a calculated one from the Alexandria database", "space_group": "P4/mmm", "cell": {"a": 3.599, "c": 14.493}, "sites": [["Y", "2g", 0, 0, 0.1152], ["Y", "2g", 0, 0, 0.372], ["Pt", "1c", 0.5, 0.5, 0], ["Ag", "1d", 0.5, 0.5, 0.5], ["Ag", "2h", 0.5, 0.5, 0.2462]]}}, "values": {"formation_energy_eV_per_atom": -0.568, "energy_above_hull_meV_per_atom": 19, "cohesive_energy_eV_per_atom": 4.41, "band_gap_eV": 0.0, "states_at_fermi_level_per_eV_per_atom": 0.62, "unenhanced_sommerfeld_coefficient_mJ_per_K2_per_mol_of_atoms": 1.45, "density_g_per_cm3": 7.86, "volume_Å3_per_atom": 23.1, "magnetic_order": "none", "formation_energy_with_spin_orbit_eV_per_atom": -0.562, "band_gap_with_spin_orbit_eV": 0.0, "states_at_fermi_level_with_spin_orbit_per_eV_per_atom": 0.61, "dimensions_of_bonding": 3, "is_polar": false, "nearest_neighbours_Å": {"Y–Pt": 3.03, "Y–Ag": 3.11}, "neighbours": {"Y1": "4 Pt at 3.03 Å, 4 Ag at 3.16 Å and 5 Y (1 at 3.33 and 4 at 3.58 Å)", "Y2": "8 Ag (4 at 3.11 and 4 at 3.13 Å) and 6 Y (4 at 3.58, 1 at 3.68 and 1 at 3.71 Å)", "Pt": "8 Y at 3.03 Å, 2 Ag at 3.57 Å and 4 Pt at 3.58 Å", "Ag1": "8 Y at 3.13 Å and 6 Ag (4 at 3.58 and 2 at 3.66 Å)", "Ag2": "8 Y (4 at 3.11 and 4 at 3.16 Å), 1 Pt at 3.57 Å and 5 Ag (4 at 3.58 and 1 at 3.66 Å)"}, "lowest_mixture_of_other_formulas": [{"formula": "YAg", "space_group": "Pm-3m", "share_of_atoms": 0.5, "formation_energy_eV_per_atom": -0.323, "structure_is_from": "the Materials Project"}, {"formula": "Y2PtAg", "space_group": "P2_1/m", "share_of_atoms": 0.5, "formation_energy_eV_per_atom": -0.851, "structure_is_by_analogy": true}], "energy_above_that_mixture_meV_per_atom": 19}, "notes_on_the_results": {"notes": ["The relaxed crystal is itself among the listed phases, one from Alexandria.", "No lower state came from starting with parallel or opposed spins."]}, "run_times": {"relaxation_and_ground_state": ["The learned potential PET-MAD, first guess at the structure, which DFT may not use (8 atoms): 15 s on 4 vCPUs (AMD EPYC).", "r²SCAN single point, 12 runs: from 9 s (8 atoms, 196 k-points, light settings) to 36 s (16 atoms, 100 k-points, spin-polarised, light settings) on 4 vCPUs (AMD EPYC), summing to 3.5 min.", "r²SCAN relaxation (8 atoms, 256 k-points, 5 steps): 21 s on 4 vCPUs (AMD EPYC).", "r²SCAN single point with band energies (8 atoms, 256 k-points, bands at 141 k-points): 8 s on 16 vCPUs (AMD EPYC).", "r²SCAN single point with density of states (8 atoms, 98 k-points, 784-point k-mesh for the density of states): 17 s on 4 vCPUs (AMD EPYC).", "r²SCAN+SOC single point with density of states (8 atoms, 98 k-points, 784-point k-mesh for the density of states): 16 s on 16 vCPUs (AMD EPYC).", "Together these used 24 vCPU-minutes."]}}